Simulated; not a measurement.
{"formula": "Ti6In2N", "space_group": "P4/mmm", "property": "surface energy and work function", "of": {"face": "(1 0 1)", "termination": "half a plane of Ti, with TiIn at 0.94 Å beneath it as cut"}, "method": {"name": "r²SCAN on a slab", "program": "dft", "known_error": "In our r²SCAN tests on four faces of Fe and Ni, work functions were 0.25 to 1.0 eV too low, and Fe's mean surface energy matched measurement; other magnets' are untested."}, "notes": ["The slab was started in the crystal's magnetic order, and no other was tried at the face.", "The surface stress is rough: in our test on one face of a metal, it went from 0.8 to 1.9 N/m with the mesh and the thickness.", "The moments are sizes, for each element's outermost atoms, however deep those lie. Each is within a sphere whose radius is about 0.4 of its atom's shortest bond, so a change in that bond at the face changes the value by that alone.", "The cut leaves half of one plane on each side, and a face that ends in a whole plane can have very different values.", "The cut breaks 25.3 Ti–In (2.93 to 2.99 Å), 25.3 Ti–Ti (2.93 to 2.99 Å) and 2.5 Ti–N (2.07 Å) bonds per nm², for the two new faces together.", "The slab is bare and stoichiometric. A learned potential (PET-OMat) chose its cut and starting positions, from which r²SCAN relaxed it. A reconstruction may have been missed, and no other thickness was tried.", "The remaining notes are on the crystal's structure and ground state.", "r²SCAN can give a metal moments that are too large, or that the real one lacks, and can choose the wrong order."], "caution": "Some of these results are doubtful; see the notes after them.", "structure": {"cell": {"a": 4.149, "c": 8.557}, "sites": [["Ti", "2e", 0, 0.5, 0.5], ["Ti", "2f", 0, 0.5, 0], ["Ti", "2g", 0, 0, 0.2482], ["In", "2h", 0.5, 0.5, 0.2515], ["N", "1a", 0, 0, 0]], "relaxed_in": "r²SCAN", "starting_structure": "a calculated one, made by putting other elements into a structure from the Materials Project or the Crystallography Open Database and relaxing it with the learned potential PET-OMat", "slab": {"atoms": 54, "thickness_A": 11.2, "surface_cell": {"a": 8.3, "b": 9.51, "gamma": 90.0}}}, "values": {"surface_energy_J_per_m2": 2.06, "work_function_eV": 3.6, "tensile_surface_stress_averaged_over_directions_N_per_m": 1.8, "outer_atoms_move_out_from_slab_middle_A": {"Ti": -0.19}, "moment_within_spheres_of_topmost_atoms_μB": {"Ti": {"least": 0.6, "greatest": 1.18}}, "their_moment_within_spheres_in_the_crystal_μB": {"Ti": {"least": 0.2, "greatest": 1.07}}}, "ground_state": {"method": "r²SCAN", "program": "dft", "energy_above_hull_meV_per_atom": 34, "magnetic_order": "ferromagnetic", "kind_of_order_is_decided_in_this_method": false}, "notes_on_the_results": {"notes": ["Another cut of this face gives 1.96 J/m², as the mean of its two sides.", "Another cut of this face, which the learned potential puts about as low or lower, wasn't calculated to the end or failed a check.", "The remaining notes are on the crystal's structure and ground state.", "The crystal lies 34 meV per atom above another structure of this formula, one built by analogy with a form of Ti₆In₂O, in space group P-3m1.", "The magnetic order is undecided, since the lowest states are too close to rank with confidence."]}, "run_times": {"this_property": ["The learned potential PET-OMat, first guess at the structure, which DFT may not use (9 atoms): 9 s on 4 vCPUs (AMD EPYC).", "The learned potential PET-OMat, screening and relaxations of candidate slabs, 3 runs (at most 96 atoms): from 28 s (1 face) to 2.5 min (12 faces) on 16 vCPUs (AMD EPYC), summing to 3.8 min.", "r²SCAN relaxation in a fixed cell, 5 runs (spin-polarised, cell with vacuum): from 42 s (18 atoms, 81 k-points, 5 steps) to 7.0 min (54 atoms, 20 k-points, 6 steps) on 16 vCPUs (AMD EPYC), summing to 14 min.", "r²SCAN single point, 9 runs (spin-polarised): from 23 s (9 atoms, 1,568 k-points) to 8.6 min (54 atoms, 42 k-points, cell with vacuum) on 16 vCPUs (AMD EPYC), summing to 21 min.", "Together these used 10 vCPU-hours.", "These runs were for 5 cuts of its faces together."]}}